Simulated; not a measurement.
{"step": "Al(N(CH3)2)2Cl* → Al(N(CH3)2)2* + Cl*", "face": "Al₃Ti(110)", "about": "Part of a network of reactions for the thermal atomic layer deposition of Al3Ti on itself. The slab was cut from the crystal at rev-vdW-DF2's lattice (a = 3.833, c = 8.610 Å), and is 8.1 Å thick, with its lowest 57% of atoms held and Al outermost. In rev-vdW-DF2 it had the lowest surface energy of 23 endings of 9 low-index faces that aren't polar, each in its smallest cell, at chemical potentials midway between those of the film's equilibria with its two neighbouring solids. In rev-vdW-DF2's tests of this slab with Cl, CO and an adatom, a finer k-mesh than the energies' moved an energy of adsorption by up to 0.03 eV (1.9%), a wider cell (where the site was the same) by 0.007 eV (0.5%), and more held layers by 0.07 eV (4.5%), where the percentages are of those energies' mean size.", "method": "Plane-wave PAW DFT in our DFT code. rev-vdW-DF2 made the structures and vibrations, from starts that learned potentials proposed, and r²SCAN+rVV10, optB88-vdW and RPBE are single points on those structures. optB88-vdW is close kin to rev-vdW-DF2, so their agreement shows little, and RPBE has no dispersion, so it binds large fragments too weakly. A star marks what is adsorbed. Each fragment is alone in its cell on a clean face, where a film that grows is crowded and rough. Energies are electronic, with no zero-point energy unless they say so. The slab is Al66Ti18, with its lowest 48 atoms held, in a cell of 1.40 nm² by 25 Å, with a dipole correction. Its k-mesh is 2×2 shifted for structures and 3×3 shifted for energies, which are extrapolated from a Gaussian smearing of 0.2 eV. Each energy had a search for lower electronic states. rev-vdW-DF2's also tested for a magnet, and the other methods have spin only where it found one. Wavenumbers are with the slab held still, so by the reduced mass the stretch of a bond to one of its atoms is too low, by up to about half where that atom is much the lighter. Reactants and products are each at their lowest found, and apart, from runs that aren't among those timed here. Free molecules and solids were relaxed in rev-vdW-DF2 too, in cells and meshes of their own, and each method has one cutoff for them and the slab. Atoms count as bonded within 1.22 times the sum of their covalent radii plus 0.1 Å, and hollows of different stacking aren't told apart.", "search": "The learned potential PET-MAD began 18 scans and 40 guesses with the bonds half made, and refined the lowest, which it also tried at 24 other places. Another learned potential climbed from 32 copies of the lowest tops. DFT tried 2 of the lowest paths, and a lower one may exist. Moves between sites and conformers are taken to be faster than the step. One calculator jumped between all these structures, which is the likely cause of any warning on its trajectory's energy.", "known_errors": ["Against 15 barriers of small molecules on Ru, Rh, Ir and NiAl, derived from measurements (three are those of functionals that match molecular beams, one of them RPBE), the mean absolute error was 0.41 eV (46% of the mean size) in rev-vdW-DF2, 0.50 (55%) in r²SCAN+rVV10, 0.35 (39%) in optB88-vdW and 0.16 (18%) in RPBE. On average rev-vdW-DF2 put the 7 from the gas 0.56 eV (77%) too low, the 5 splittings on the surface 0.29 eV (31%) too low and the 3 recombinations 0.28 eV (22%) too high. In rev-vdW-DF2, 29 differences between them of over 0.2 eV (0.87 on average) were 58% off, and 86% had the right sign. So rev-vdW-DF2 missed our pass mark (0.2 eV and 25%, with differences under 50% off and 85% right in sign). RPBE met it. Trends between faces are barely tested. No measured case had a halogen, a precursor or a large ligand, or was on Mo or a silicide.", "In all 26 whole reactions that were checked against tabulated enthalpies (of metal halides, carbonyls and RuO₄), all four methods put the way from the gaseous precursor to the film too far uphill, by a mean 1.6 to 1.9 eV a molecule (47% to 57% of the mean size). Their spread doesn't show this error, and how it's shared among the steps is unknown.", "A random 162 steps were searched again on PET-MAD alone, about three times as hard and from another seed. In rev-vdW-DF2 its top was over 0.1 eV lower (about 14% of a typical barrier) in 24, and that much higher in 11. Only 10 of the lower ones were converged saddles that lead to the products, and those were at most 0.5 eV lower.", "As a test of the program alone, VASP made r²SCAN+rVV10 single points on the same structures for 1099 steps of smaller fragments without spin. Its barriers differed from our DFT code's by a mean 0.004 eV (0.6% of their mean size), and by at most 0.03."], "outcome": "The top is a saddle that was converged on DFT's forces, with a negative curvature along its mode. DFT relaxations from its two sides gave the structures before and after it. Those could stop at 0.05 eV/Å, so either may be a shelf and no true minimum.", "top_above_the_reactants_eV": {"rev-vdW-DF2": 0.4, "r²SCAN+rVV10": 0.48, "optB88-vdW": 0.43, "RPBE": 0.37, "range": "0.11 eV, 26% of their mean size (0.08 eV without RPBE)"}, "top_above_the_free_molecule_eV": {"rev-vdW-DF2": -2.42, "r²SCAN+rVV10": -2.52, "optB88-vdW": -2.41, "RPBE": -0.94, "range": "1.58 eV, 76% of their mean size (0.11 eV without RPBE)", "signs": "agree"}, "reaction_energy_eV": {"rev-vdW-DF2": 0.33, "r²SCAN+rVV10": 0.38, "optB88-vdW": 0.37, "RPBE": 0.15, "range": "0.23 eV, 75% of their mean size (0.05 eV without RPBE)", "signs": "agree"}, "rates": {"about": "By transition-state theory, at kT/h over the highest in free energy of the top and the two sides, with no tunnelling, diffusion or count of equivalent paths. Where two fragments meet, a constant is per site, and is to be multiplied by both coverages. The adsorbate's atoms vibrate harmonically on a rigid slab, with imaginary modes and those under 50 cm⁻¹ raised to that, which understates the entropy of what is loosely bound.", "°C": [200, 300, 400], "forward": {"rev-vdW-DF2_zero_point_change_to_the_top_eV": -0.03, "rev-vdW-DF2_prefactor_over_the_top_at_300_°C_per_s": "6.1e+12", "log10_rate_constant_per_s": {"rev-vdW-DF2": [8.8, 9.5, 10.1], "r²SCAN+rVV10": [7.9, 8.8, 9.5], "optB88-vdW": [8.5, 9.3, 9.8], "RPBE": [9.1, 9.8, 10.3], "range": [1.2, 1.0, 0.8], "range_without_RPBE": [0.9, 0.7, 0.6]}}, "backward": {"rev-vdW-DF2_zero_point_change_to_the_top_eV": 0.01, "rev-vdW-DF2_prefactor_over_the_top_at_300_°C_per_s": "1.1e+12", "log10_rate_constant_per_s": {"rev-vdW-DF2": [11.2, 11.3, 11.4], "r²SCAN+rVV10": [10.8, 11.0, 11.2], "optB88-vdW": [11.3, 11.4, 11.5], "RPBE": [9.6, 10.1, 10.4], "range": [1.7, 1.3, 1.1], "range_without_RPBE": [0.5, 0.4, 0.3]}}, "from_the_gas": {"about": "Of an ideal gas that is trapped at every collision, and then either leaves or takes this step, on 15 sites a nm².", "collisions_per_site_and_s_at_10_Pa": [6600.0, 6000.0, 5500.0], "log10_chance_per_collision": {"rev-vdW-DF2": [0.0, 0.0, 0.0], "r²SCAN+rVV10": [0.0, 0.0, 0.0], "optB88-vdW": [0.0, 0.0, 0.0], "RPBE": [0.0, -0.1, -0.4], "range": [0.0, 0.1, 0.4], "range_without_RPBE": [0.0, 0.0, 0.0]}}}, "in_rev-vdW-DF2": {"apart": {"Al(N(CH3)2)2Cl*": "Al to 4 Al and 1 Ti; N to 1 Al (×2)", "Al(N(CH3)2)2*": "Al to 4 Al and 1 Ti; N to 1 Al (×2)", "Cl*": "Cl to 2 Al"}, "along_the_path": {"before": {"eV_against_the_top_on_the_structures_mesh": -0.19, "parting_Al1–Cl20_Å": 2.36, "bonded": "Al to 3 Al and 1 Ti; N to 1 Al (×2); Cl to 1 Al"}, "top": {"eV_against_the_top_on_the_structures_mesh": 0.0, "parting_Al1–Cl20_Å": 3.1, "bonded": "Al to 4 Al and 1 Ti; N to 1 Al (×2); Cl to 2 Al"}, "after": {"eV_against_the_top_on_the_structures_mesh": -0.05, "parting_Al1–Cl20_Å": 3.79, "bonded": "Al to 4 Al and 1 Ti; N to 1 Al (×2); Cl to 2 Al"}}, "at_the_top": {"bonds_to_the_slab_Å": {"Al1–Ti(s)": [2.6], "Al1–Al(s)": [2.76, 2.78, 2.79, 3.0], "N6–Al(s)": [2.12], "N15–Al(s)": [2.11], "Cl20–Al(s)": [2.42, 2.7]}, "own_bonds_Å": {"Al1–N6": 1.97, "C2–N6": 1.48, "N6–C7": 1.48, "Al1–N15": 1.97, "C11–N15": 1.48, "N15–C16": 1.48}, "bader_charge_e": -1.49, "bader_charges_e": {"Al1": 1.13, "C2": 0.29, "N6": -1.49, "C7": 0.28, "C11": 0.29, "N15": -1.49, "C16": 0.29, "Cl20": -0.84}, "work_function_eV": {"clean": 4.3, "with_it": 3.62}, "d_band_centre_of_the_bonded_atoms_when_clean_eV": 1.23, "largest_move_of_a_slab_atom_Å": 0.22, "wavenumbers_cm-1": "74i 65 82 95 112 128 149 166 181 190 195 197 233 246 253 264 286 292 354 358 400 423 495 526 878 883 1015 1016 1072 1074 1087 1089 1133 1134 1200 1202 1383 1384 1410 1411 1413 1416 1432 1434 1437 1437 1451 1454 2882 2885 2898 2901 2936 2946 2951 2952 2956 2969 3021 3032", "structure_Å": "Al1 0.00 0.00 1.27; C2 0.92 -2.29 3.08; H3 1.79 -2.94 3.26; H4 0.59 -1.87 4.05; H5 0.10 -2.90 2.68; N6 1.29 -1.21 2.13; C7 2.47 -0.50 2.68; H8 2.23 -0.07 3.67; H9 3.32 -1.20 2.81; H10 2.79 0.30 2.01; C11 -0.04 2.37 2.95; H12 0.93 2.52 2.44; H13 -0.50 3.36 3.09; H14 0.15 1.92 3.94; N15 -0.93 1.50 2.14; C16 -2.19 1.32 2.89; H17 -2.65 2.31 3.09; H18 -2.02 0.81 3.85; H19 -2.90 0.72 2.31; Cl20 -2.28 -1.92 2.12; Ti(s) 0.15 0.05 -1.32; Al(s) -1.22 -2.13 -0.05; Al(s) 1.54 2.16 -0.11; Al(s) 1.57 -2.03 0.20; Al(s) -1.23 2.22 0.18; Al(s) -3.93 -2.08 -0.01"}}, "notes": ["No barrier was sought between the gas and its adsorbed state."], "run_times": ["a search for a fragment's poses with the learned potential PET-MAD (104 atoms): 816 s on 16 vCPUs (AMD EPYC).", "a search for a step's saddles with the learned potential PET-MAD (104 atoms): 811 s on 16 vCPUs (Intel Xeon).", "rev-vdW-DF2 search for a saddle and its ends in our DFT code, with the learned potential PET-MAD choosing the steps (104 atoms): 886 s on 16 vCPUs (Intel Xeon).", "rev-vdW-DF2 relaxation of a slab in our DFT code (84 atoms): 22 s on 16 vCPUs (AMD EPYC).", "rev-vdW-DF2 single point on a slab in our DFT code, with a search for lower electronic states, 3 runs (84 to 104 atoms): 16 to 228 s each on 16 vCPUs (AMD EPYC).", "r²SCAN+rVV10 single point on a slab in our DFT code, with a search for lower electronic states, 2 runs (84 to 104 atoms): 87 to 494 s each on 16 vCPUs (AMD EPYC, Intel Xeon).", "optB88-vdW single point on a slab in our DFT code, with a search for lower electronic states, 2 runs (84 to 104 atoms): 23 to 65 s each on 16 vCPUs (AMD EPYC, Intel Xeon).", "RPBE single point on a slab in our DFT code, with a search for lower electronic states, 2 runs (84 to 104 atoms): 21 to 33 s each on 16 vCPUs (AMD EPYC).", "searches for saddles and their ends with a learned potential, and not DFT (104 atoms): 9 s on one shared H100.", "rev-vdW-DF2 force constants of an adsorbate by finite differences in our DFT code, 4 runs (104 atoms): 352 to 728 s each on 16 vCPUs (AMD EPYC, Intel Xeon)."]}